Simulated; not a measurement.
{"series": "Loss of X from B(NEtMe)X2 as a radical, in the gas", "what_changes": "the ligand X", "about": "These values are gathered from the members' own records, and the series may have further members that aren't given here. A pair of members is compared in the methods that have both. The methods disagree on it if two put it in opposite orders, each by more than any stated margin, and it's otherwise too close to tell if one is within that margin. Signs are counted likewise. A percentage is null where the mean size is within the margin. Agreement between methods doesn't show that they're right.", "quantities": [{"quantity": "the reaction's enthalpy at 298 K, in kJ/mol", "methods_and_checks": ["Single points, in Gaussian bases, on PBE0-D3(BJ) structures, with shared vibrational and spin–orbit terms. CCSD(T) is in a triple-zeta basis, with MP2's correction to quadruple zeta. A member may never have been made. The check that follows covers only the members that are marked as within it. On 36 measured main-group bond enthalpies (nearly all to H, halogens or alkyls, and none of them to Ga or In), ωB97M-V is off by a mean of 10 kJ/mol (3.1%), and passes the marks that were set beforehand."], "members": [{"member": "BH2(NEtMe) (X = H)", "ωB97M-V": 449.8, "PBE0-D3(BJ)": 426.1, "r²SCAN-D4": 422.1, "ωB97M(2)": 445.8, "CCSD(T)": 443.7}, {"member": "BMe2(NEtMe) (X = Me)", "ωB97M-V": 434.1, "PBE0-D3(BJ)": 413.2, "r²SCAN-D4": 391.0, "ωB97M(2)": 431.0, "CCSD(T)": 422.7}, {"member": "BCl2(NEtMe) (X = Cl)", "ωB97M-V": 511.8, "PBE0-D3(BJ)": 493.9, "r²SCAN-D4": 486.6, "ωB97M(2)": 504.7, "CCSD(T)": 496.4}], "agreement": {"margin": 4.0, "all methods": {"on_each_member's_sign": {"agree": 3, "disagree": 0}, "on_each_pair's_order": {"agree": 3, "disagree": 0}}, "PBE0-D3(BJ) against ωB97M-V": {"on_each_member's_sign": {"agree": 3, "disagree": 0}, "on_each_pair's_order": {"agree": 3, "disagree": 0}, "mean_difference": -20.8, "mean_absolute_difference_as_percent_of_the_mean_size": 4.5, "mean_absolute_difference_in_changes_between_members_as_percent_of_their_mean_size": 7.5}, "r²SCAN-D4 against ωB97M-V": {"on_each_member's_sign": {"agree": 3, "disagree": 0}, "on_each_pair's_order": {"agree": 3, "disagree": 0}, "mean_difference": -32.0, "mean_absolute_difference_as_percent_of_the_mean_size": 6.9, "mean_absolute_difference_in_changes_between_members_as_percent_of_their_mean_size": 23.0}, "ωB97M(2) against ωB97M-V": {"on_each_member's_sign": {"agree": 3, "disagree": 0}, "on_each_pair's_order": {"agree": 3, "disagree": 0}, "mean_difference": -4.73, "mean_absolute_difference_as_percent_of_the_mean_size": 1.0, "mean_absolute_difference_in_changes_between_members_as_percent_of_their_mean_size": 5.1}, "CCSD(T) against ωB97M-V": {"on_each_member's_sign": {"agree": 3, "disagree": 0}, "on_each_pair's_order": {"agree": 3, "disagree": 0}, "mean_difference": -11.0, "mean_absolute_difference_as_percent_of_the_mean_size": 2.4, "mean_absolute_difference_in_changes_between_members_as_percent_of_their_mean_size": 12.0}}}, {"quantity": "the length of the bond that breaks, in Å", "methods_and_checks": ["Relaxed in PBE0-D3(BJ), in the DFT code. On 33 measured gas-phase bond lengths, PBE0-D3(BJ) is off by a mean of 0.009 Å (0.5%), and passes the marks that were set beforehand."], "members": [{"member": "BH2(NEtMe) (X = H)", "PBE0-D3(BJ)": 1.197}, {"member": "BMe2(NEtMe) (X = Me)", "PBE0-D3(BJ)": 1.586}, {"member": "BCl2(NEtMe) (X = Cl)", "PBE0-D3(BJ)": 1.77}]}]}